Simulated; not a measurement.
{"formula": "WMn4Al3", "space_group": "P4/mmm", "property": "plasma frequency and Fermi velocity", "method": {"name": "r²SCAN", "program": "The DFT code and BoltzTraP2 26.3.1", "known_error": "In our tests on 28 metals, its plasma frequencies missed the measured ones by 13% in the median and were mostly too high, most of all in the magnets Fe and FeSn, at 1.7 and 2.6 times the measured."}, "notes": ["BoltzTraP2 interpolated the bands from 459 irreducible k-points. The sums over the Fermi surface are at 300 K, without spin–orbit coupling. The plasma frequency is Drude's, unscreened. All electrons are taken to have one mean free path λ, which isn't calculated. Correlations that make electrons heavier are left out.", "These are the figures of the magnetic order that is given, and can change much with that order.", "The remaining notes are on the crystal's structure and ground state.", "r²SCAN can give a metal moments that are too large, or that the real one lacks, and can choose the wrong order.", "r²SCAN's large moments on Mn made several metals' volumes over 5% too large in our tests."], "values": {"plasma_frequency_eV": 2.94, "rms_fermi_velocity_1e5_m_per_s": 3.73, "resistivity_times_mean_free_path_1e-16_ohm_m2": 21.6, "lowest_plasma_frequency_eV": 0.5, "highest_plasma_frequency_eV": 3.59, "resistivity_times_mean_free_path_along_best_axis_1e-16_ohm_m2": 14.5, "resistivity_times_mean_free_path_along_worst_axis_1e-16_ohm_m2": 677}, "structure": {"cell": {"a": 2.959, "c": 12.08}, "sites": [["W", "1a", 0, 0, 0], ["Mn", "2h", 0.5, 0.5, 0.1194], ["Mn", "2h", 0.5, 0.5, 0.369], ["Al", "1b", 0, 0, 0.5], ["Al", "2g", 0, 0, 0.234]], "relaxed_in": "r²SCAN", "starting_structure": "a calculated one from the Alexandria database"}, "ground_state": {"method": "r²SCAN", "program": "dft", "energy_above_hull_meV_per_atom": 101, "magnetic_order": "antiferromagnetic"}, "notes_on_the_results": {"notes": ["The plasma frequency is 3.59 eV in the ab plane and 0.50 along c, with a root mean square of 2.94. On their own k-mesh, these sums have 0.31 states per eV and atom at the Fermi level.", "The resistivity times λ is 14.5 × 10⁻¹⁶ Ω m² in the ab plane and 677 along c, with a harmonic mean of 21.6."]}, "run_times": {"this_property": ["r²SCAN single point with band energies, 5 runs (8 atoms, 864 k-points, spin-polarised): from 16 s (bands at 84 k-points) to 26 s (bands at 459 k-points) on 16 vCPUs (AMD EPYC), summing to 1.8 min.", "BoltzTraP2, band interpolation and Boltzmann transport, 3 runs (8 atoms, 12 bands): from 6 s (84 irreducible k-points) to 7 s (459 irreducible k-points) on 4 vCPUs (AMD EPYC), summing to 19 s.", "Together these used 30 vCPU-minutes."]}}